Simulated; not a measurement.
{"formula": "SrCO3", "space_group": "Pnma", "property": "point defect", "of": {"defect": "Ba on Sr's site"}, "method": {"name": "HSE06 supercell at one k-point, with the atoms held where r²SCAN left them after a search in PBEsol, and corrected for its size", "program": "VASP 6.6.1, with our DFT code for the band gap and the permittivities, and pydefect 0.10.1 for the correction"}, "notes": ["Charges from +2 to −2 were calculated, in a supercell of 80 atoms whose images lie 10.3 Å apart. There, at one mean-value k-point, away from Γ, VASP relaxed 17 defect structures with PBEsol, and then, with r²SCAN, the best at each charge that the defect held. A relaxation stops, often at its first step in the second functional, once it is predicted to gain under 4 meV more in the first or 8 meV in the second, and that gain is counted. One that runs out of steps may have up to 50 meV left. The size correction (after Kumagai and Oba) uses a static permittivity of 6.3 to 7.9 by axis.", "An electron that might trap itself beside it wasn't sought.", "The remaining notes are on the crystal's structure and ground state.", "The gap in r²SCAN is typically 20 to 30% too narrow, by our tests."], "caution": "Some of these results are doubtful; see the notes after them.", "structure": {"cell": {"a": 5.987, "b": 5.114, "c": 8.434}, "sites": [["Sr", "4c", 0.2434, 0.25, 0.0837], ["C", "4c", 0.087, 0.25, 0.7416], ["O", "4c", 0.0963, 0.25, 0.5894], ["O", "8d", 0.0876, 0.0321, 0.8183]], "relaxed_in": "r²SCAN", "starting_structure": "a measured one from the Crystallography Open Database"}, "values": {"stable_charges": null, "transition_levels": null}, "ground_state": {"method": "r²SCAN", "program": "our DFT code", "energy_above_hull_meV_per_atom": 0, "magnetic_order": "none"}, "notes_on_the_results": {"notes": ["VASP then ran HSE06 on four of the defect's structures and on the perfect cell, with the atoms held. Those are the states that were stable in r²SCAN or might become so, and the hybrid hasn't tested any other charge. The valence-band top is the perfect cell's highest level, moved by r²SCAN's step from its k-point to the true top, and the gap of 6.4 eV is HSE06's by our DFT code.", "Its levels in HSE06 aren't settled, since the study in r²SCAN, with self-interaction taken out, traps a hole on it, and the hybrid binds it less than that study does, and by under 0.6 eV if at all, on a structure from that study.", "Counting from the valence-band top, the study from r²SCAN's energies, in the same gap, has (+1/0) at 0.77 eV; (0/−1) at 6.01 eV; (−1/−2) at 6.20 eV. That study's energy at a charge of +1 isn't plain r²SCAN's, whose self-interaction tends to spread a carrier. The trapped hole's energy is taken from its orbital, as calculated in the same structure without that carrier. Not all of that study's levels are settled.", "These further numbers aren't settled. A state at a charge of +1 isn't counted, since some of the charge is in a band. If it is counted, then by HSE06's own states, at +1, 0, −1 and −2, (+1/0) lies 0.18 eV inside the valence band, (0/−1) lies 0.21 eV below the conduction-band bottom and (−1/−2) lies 0.06 eV below the conduction-band bottom. The energy of so spread a hole depends on the cell. At its one k-point, the perfect crystal's highest filled level lies 0.03 eV below the valence-band top, and the hole gains up to 0.13 eV by exchange with itself."], "on_the_method": {"known_error": "This sort of defect wasn't checked systematically, but donors' levels deeper than 0.1 eV were 0.3 eV from measured ones on average, and anion vacancies' 0.5 eV."}}, "run_times": {"this_property": ["Our DFT code, r²SCAN single point (20 atoms, 36 k-points): 4 s on 4 vCPUs (AMD EPYC).", "Our DFT code, HSE06 single point with band energies (20 atoms, 24 k-points, bands at 1 k-point): 35 s on 16 vCPUs (Intel Xeon).", "Our DFT code, r²SCAN single point with band energies (20 atoms, 90 k-points, bands at 4 k-points): 10 s on 4 vCPUs (AMD EPYC).", "Our DFT code, r²SCAN DFPT Γ-point phonons, permittivity and Born charges with their ground state (20 atoms, 36 k-points, further k-points of its own for the field's response): 32 s on 16 vCPUs (AMD EPYC).", "pydefect, finite-size charge corrections, 25 runs: 2 to 6 s each on 4 vCPUs, summing to 68 s.", "Its runs, timed or not, include those on the perfect crystal, and the semilocal search for the defect's structures."]}}